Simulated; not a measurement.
{"formula": "BaNiCuSi", "space_group": "P-6m2", "property": "Bader charges", "method": {"name": "r²SCAN, with Bader's analysis of the density", "program": "our DFT code", "known_error": "In our tests on over 100 crystals, our DFT code's and VASP's mean charges of an element differed by 0.01 e in the median, and by about 0.3 e at most, in perchlorates, where our DFT code's match a calculation with all the electrons."}, "notes": ["Sites are numbered by element in the order of the structure's list, and are given only where an element's atoms differ by 0.05 e or more.", "A Bader charge is not an oxidation state: in a salt it's usually smaller, and in an alloy it also counts how the atoms share the space.", "Our own script averages the atoms' charges, and gives any maximum of the density on a bond between two like atoms of a non-metal or metalloid to those atoms.", "Electrons between the atoms, as in an electride, count as an atom's unless the density has a maximum there."], "values": {"mean_charges_e": {"Ba": 1.16, "Ni": -0.51, "Cu": -0.34, "Si": -0.32}, "charges_of_unlike_sites_e": {"Ba1": 1.13, "Ba2": 1.19}, "mean_basin_volumes_Å3": {"Ba": 28.6, "Ni": 16.5, "Cu": 16.2, "Si": 20.5}}, "structure": {"cell": {"a": 4.097, "c": 11.249}, "sites": [["Ba", "1a", 0, 0, 0], ["Ba", "1d", "1/3", "2/3", 0.5], ["Ni", "2g", 0, 0, 0.2754], ["Cu", "2h", "1/3", "2/3", 0.2187], ["Si", "2i", "2/3", "1/3", 0.2565]], "relaxed_in": "r²SCAN", "starting_structure": "a calculated one from the Open Quantum Materials Database"}, "ground_state": {"method": "r²SCAN", "program": "our DFT code", "energy_above_hull_meV_per_atom": 38, "magnetic_order": "none"}, "run_times": {"this_property": ["Our DFT code, r²SCAN single point with Bader charges (8 atoms, 720 k-points): 57 s on 4 vCPUs (Intel Xeon)."]}}